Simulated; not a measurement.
{"conductor": "AuAl2 (fluorite)", "space_group": "Fm-3m (225)", "shape": "a free-standing wire along [100]", "atoms_in_the_bare_cut's_repeat": "Al24Au12", "nominal_diameter_nm_at_r²SCAN's_lattice": 1.17, "series": ["The wires of AuAl2 (fluorite) along [100]", "Conductors' bare wires of about 1.25 nm in diameter"], "about": "The ballistic conductance counts the channels that are open along the current, with the atoms at rest. It's the most that this perfect periodic structure could pass, with ideal contacts, and isn't a resistivity: a real line conducts far less once it's longer than a mean free path, and roughness can scatter its surface's states most.", "method": "Plane-wave PAW DFT in VASP, in r²SCAN, PBEsol, RPBE and PBEsol+SOC, at 450 eV, with the datasets Al and Au, about 11 Å of vacuum and no dipole correction. The structure is r²SCAN's, and in PBEsol and RPBE it's scaled evenly to that method's own bulk volume, without being relaxed again. PBEsol+SOC adds spin–orbit coupling to PBEsol's converged potential, without further self-consistency. The self-consistent run, which gives the work function, has a Gaussian smearing of 0.06 eV, and k-points that span 60 Å or more. In its fixed potential we took the bands and their slopes at 33 k-points in r²SCAN, on a mesh that is 3 times as fine near the Fermi level. Our own script then continued each level linearly across its cell of that mesh, found the chemical potential at 300 K, and averaged the number of open channels over the electrons' energies. The bulk's values are calculated likewise, along the same direction. The nominal diameter and cross-section are those of a cylinder that holds the conductor's atoms at the bulk's mean volume for an atom. The excess energy is at 0 K, over as much of the bulk crystal as its atoms make. 1 fΩ m² is 10⁻¹⁵ Ω m², and one quantum is 77.5 µS.", "structure_found_by": "Of the round cuts of about this diameter through the crystal, we took the one that breaks the fewest bonds for its girth and keeps near the formula, by a count of bonds and not by DFT. It keeps r²SCAN's bulk lattice along its axis, in the shortest repeat. PBEsol relaxed all its atoms, both as cut and from a shaken start with no symmetry. The shaken one ended 0.306 eV lower, and r²SCAN then relaxed that. Longer repeats and other packings weren't searched, so it needn't be the lowest form, and a real wire might reconstruct or break up. r²SCAN's relaxation has 0.1 eV of smearing, and k-points that span 80 Å or more. With those it also tried a start with parallel moments and one with mixed signs. No moment of 0.1 μB stayed that lowers the cell by 3 meV, so the final runs start with no spin.", "tests": "Our sums gave free electrons' exact conductance within 1% in one, two and three dimensions, but they can miscount at a node or a small gap, usually upwards, unless the mesh there is very fine. Several metals' bulk conductances are within about 1% of those that a second code, our DFT code, gave by another method, and CoSi's and CuAl2's within 3%. A finer mesh moved most tested bulks' by at most about 1%. In six wires, of Cu, Ru, Mo, NiAl, CoSi and NbAs, a cutoff of 600 eV, 5 Å more vacuum or denser k-points in the self-consistent run moved r²SCAN's conductance by at most 1.3%, its excess energy by 0.2% and its work function by 0.09 eV (2%). Two other settings matter more. ", "lab_check": "The conductance hasn't been checked against measurements. The work functions missed our check, on 24 clean faces of ten elements, in films of 1.5 nm or more, against Derry, Kern and Worth's recommended values (as arXiv:1902.07811 quotes them). On average r²SCAN's were 0.28 eV (5.9%) off, PBEsol's 0.20 eV (4.2%) and RPBE's 0.41 eV (8.7%), mostly too low, where our mark was 5%. Their changes between faces were 38 to 43% off, against a mark of 35%, though about 89% had the right sign.", "doubts": ["Some of these results are doubtful; see the notes after them."], "results": {"r²SCAN": {"ballistic_conductance_along": {"[100]": {"in_quanta_of_2e2_over_h": 7.31, "per_area_of_the_cross_section_per_fOhm_m2": 0.524, "the_bulk's_per_fOhm_m2": 0.734, "over_the_bulk's": 0.714, "quanta_with_the_chemical_potential_shifted_by_eV": {"-0.2": 7.32, "-0.1": 8.84, "+0.1": 6.69, "+0.2": 6.32}, "conductivity_over_the_bulk's_if_all_states_had_one_lifetime": 0.261}}, "density_of_states_at_the_chemical_potential_per_eV_and_atom_of_the_conductor": 0.637, "the_bulk's_density_of_states": 0.292, "work_function_eV": 4.51, "excess_energy_eV_per_atom": 0.569, "excess_energy_per_nominal_surface_J_m2": 1.48}, "PBEsol": {"lengths_scaled_by": 0.9993, "ballistic_conductance_along": {"[100]": {"in_quanta_of_2e2_over_h": 7.72, "per_area_of_the_cross_section_per_fOhm_m2": 0.554, "the_bulk's_per_fOhm_m2": 0.742, "over_the_bulk's": 0.746, "quanta_with_the_chemical_potential_shifted_by_eV": {"-0.2": 7.88, "-0.1": 8.98, "+0.1": 6.79, "+0.2": 6.83}, "conductivity_over_the_bulk's_if_all_states_had_one_lifetime": 0.262}}, "density_of_states_at_the_chemical_potential_per_eV_and_atom_of_the_conductor": 0.702, "the_bulk's_density_of_states": 0.302, "work_function_eV": 4.49, "excess_energy_eV_per_atom": 0.57, "excess_energy_per_nominal_surface_J_m2": 1.49}, "RPBE": {"lengths_scaled_by": 1.015, "ballistic_conductance_along": {"[100]": {"in_quanta_of_2e2_over_h": 7.6, "per_area_of_the_cross_section_per_fOhm_m2": 0.528, "the_bulk's_per_fOhm_m2": 0.727, "over_the_bulk's": 0.727, "quanta_with_the_chemical_potential_shifted_by_eV": {"-0.2": 7.97, "-0.1": 8.28, "+0.1": 6.97, "+0.2": 7.05}, "conductivity_over_the_bulk's_if_all_states_had_one_lifetime": 0.258}}, "density_of_states_at_the_chemical_potential_per_eV_and_atom_of_the_conductor": 0.73, "the_bulk's_density_of_states": 0.309, "work_function_eV": 4.34, "excess_energy_eV_per_atom": 0.441, "excess_energy_per_nominal_surface_J_m2": 1.11}, "PBEsol+SOC": {"lengths_scaled_by": 0.9993, "ballistic_conductance_along": {"[100]": {"in_quanta_of_2e2_over_h": 6.73, "per_area_of_the_cross_section_per_fOhm_m2": 0.482, "the_bulk's_per_fOhm_m2": 0.661, "over_the_bulk's": 0.729, "quanta_with_the_chemical_potential_shifted_by_eV": {"-0.2": 6.69, "-0.1": 7.37, "+0.1": 5.99, "+0.2": 5.69}, "conductivity_over_the_bulk's_if_all_states_had_one_lifetime": 0.251}}, "density_of_states_at_the_chemical_potential_per_eV_and_atom_of_the_conductor": 0.638, "the_bulk's_density_of_states": 0.302}}, "agreement_on_the_conductance_per_area": {"[100]": {"range_across_methods_as_percent_of_their_mean": 14, "it_is": "below the bulk's in every method"}}, "inside_the_wire": {"about": "In r²SCAN. The shares of the conductance along [100] weigh each state by its projections on the atoms' spheres, which favour d orbitals.", "a_bond_joins_atoms_of_the_ideal_cut_within_A": 3.12, "percent_of_the_bulk's_bonds_lost": 21, "mean_change_in_a_bond's_length_percent": -0.2, "widest_distance_across_between_nuclei_A": 11.2, "percent_of_atoms_that_lost_a_bond": 64, "percent_of_the_conductance_on_those": 62}, "structure_in_r²SCAN": {"repeat_A": [[6.0043, 0.0, 0.0]], "currents'_directions": {"[100]": [1.0, 0.0, 0.0]}, "atoms_A": [["Au", -0.003, 5.643, 9.843], ["Al", 4.541, 5.652, 11.992], ["Al", 4.535, 7.792, 9.852], ["Al", 1.463, 5.65, 11.993], ["Al", 1.458, 7.791, 9.854], ["Al", 4.488, 5.595, 7.681], ["Al", 1.511, 5.558, 7.723], ["Al", 1.51, 3.48, 9.796], ["Al", 4.487, 3.523, 9.758], ["Au", 2.999, 7.703, 11.905], ["Au", 2.985, 7.626, 7.837], ["Au", 3.013, 3.635, 11.827], ["Au", 2.999, 3.362, 7.562], ["Au", -0.005, 5.595, 14.081], ["Au", -0.001, 9.88, 9.798], ["Au", 0.016, 5.749, 5.632], ["Au", -0.022, 1.431, 9.949], ["Al", 1.596, 7.609, 14.13], ["Al", 1.597, 9.931, 11.814], ["Al", 4.401, 7.609, 14.134], ["Al", 4.403, 9.928, 11.814], ["Al", 4.339, 3.629, 14.164], ["Al", 1.651, 3.614, 14.149], ["Al", 1.66, 9.964, 7.831], ["Al", 4.348, 9.949, 7.817], ["Al", 1.625, 7.722, 5.567], ["Al", 4.387, 7.728, 5.59], ["Al", 4.373, 1.366, 11.922], ["Al", 1.612, 1.388, 11.927], ["Al", 1.618, 3.823, 5.459], ["Al", 5.087, 3.338, 6.108], ["Al", 4.38, 1.258, 8.023], ["Al", 0.911, 1.907, 7.539], ["Au", -0.003, 9.553, 13.757], ["Au", 0.01, 9.644, 5.939], ["Au", -0.016, 1.737, 13.843]]}, "notes_on_the_results": {"doubts": ["An atom moved by 0.8 Å from the ideal cut, so this has partly rebuilt itself, and may no longer have the named faces or the crystal's packing."]}, "run_times": ["r²SCAN relaxation of a bulk crystal, in VASP, 2 runs (3 atoms): 28 to 55 s each on 16 vCPUs (AMD EPYC, Intel Xeon).", "r²SCAN bands of a bulk crystal, in VASP (3 atoms): 250 s on 32 vCPUs (AMD EPYC).", "PBEsol relaxation of a bulk crystal, in VASP, 2 runs (3 atoms): 12 to 22 s each on 16 vCPUs (AMD EPYC, Intel Xeon).", "PBEsol bands of a bulk crystal, in VASP (3 atoms): 193 s on 32 vCPUs (AMD EPYC).", "RPBE relaxation of a bulk crystal, in VASP, 2 runs (3 atoms): 10 to 20 s each on 16 vCPUs (Intel Xeon).", "RPBE bands of a bulk crystal, in VASP (3 atoms): 157 s on 32 vCPUs (AMD EPYC).", "PBEsol bands with spin–orbit coupling of a bulk crystal, in VASP (3 atoms): 761 s on 32 vCPUs (Intel Xeon).", "PBEsol relaxation of a wire, in VASP, 2 runs (36 atoms): 1,408 to 2,133 s each on 32 vCPUs (AMD EPYC, Intel Xeon).", "r²SCAN relaxation of a wire, in VASP (36 atoms): 1,175 s on 32 vCPUs (AMD EPYC).", "r²SCAN single point of a wire, in VASP, 2 runs (36 atoms): 1,681 to 2,325 s each on 32 vCPUs (AMD EPYC, Intel Xeon).", "r²SCAN bands of a wire, in VASP (36 atoms): 2,286 s on 32 vCPUs (AMD EPYC).", "r²SCAN single point of a bulk crystal, in VASP (3 atoms): 64 s on 16 vCPUs (Intel Xeon).", "PBEsol bands of a wire, in VASP (36 atoms): 1,212 s on 32 vCPUs (AMD EPYC).", "PBEsol single point of a bulk crystal, in VASP (3 atoms): 27 s on 16 vCPUs (AMD EPYC).", "RPBE bands of a wire, in VASP (36 atoms): 1,920 s on 32 vCPUs (Intel Xeon).", "RPBE single point of a bulk crystal, in VASP (3 atoms): 20 s on 16 vCPUs (Intel Xeon).", "PBEsol bands with spin–orbit coupling of a wire, in VASP (36 atoms): 5,908 s on 32 vCPUs (AMD EPYC)."]}